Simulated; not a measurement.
{"formula": "Au3NbTe4", "space_group": "P-43m", "property": "point defect", "of": {"defect": "Sb on Te's site"}, "method": {"name": "DD-RSH-CAM supercell at one k-point, with the atoms held where r²SCAN+rVV10 left them after a search in PBEsol, and corrected for its size", "program": "VASP 6.6.1, with our DFT code for the band gap and the permittivities, and pydefect 0.10.1 for the correction", "known_error": "Four deep acceptors' levels were 0.4 to 1.2 eV deeper than measured."}, "notes": ["Charges from +1 to −1 were calculated, in a supercell of 48 atoms whose images lie 10.8 Å apart. There, at one mean-value k-point, away from Γ, VASP relaxed nine defect structures with PBEsol, and then, with r²SCAN+rVV10, the best at each charge that the defect held. A relaxation stops, often at its first step in the second functional, once it is predicted to gain under 4 meV more in the first or 8 meV in the second, and that gain is counted. One that runs out of steps may have up to 50 meV left. The size correction (after Kumagai and Oba) uses a static permittivity of 11.1.", "Only the nearest neighbours are listed, so longer bonds may be left out.", "The remaining notes are on the crystal's structure and ground state.", "Without spin–orbit coupling, a narrow gap in r²SCAN+rVV10 of a compound of Sb, Te, Hg or Tl can be too wide as well as too narrow."], "caution": "Some of these results are doubtful; see the notes after them.", "values": {"host_band_gap_eV": 1.66, "stable_charges": [0, -1], "transition_levels": [{"charges": "0/-1", "above_valence_band_eV": null, "below_conduction_band_eV": null}]}, "structure": {"cell": {"a": 6.209}, "sites": [["Au", "3c", 0, 0.5, 0.5], ["Nb", "1b", 0.5, 0.5, 0.5], ["Te", "4e", 0.2462, 0.2462, 0.2462]], "relaxed_in": "r²SCAN+rVV10", "starting_structure": "a calculated one from the Alexandria database"}, "ground_state": {"method": "r²SCAN+rVV10", "program": "our DFT code", "energy_above_hull_meV_per_atom": 1, "magnetic_order": "none"}, "notes_on_the_results": {"notes": ["VASP then ran DD-RSH-CAM on three of the defect's structures and on the perfect cell, with the atoms held. Those are the states that were stable in r²SCAN or might become so, and the hybrid hasn't tested any other charge. The valence-band top is the perfect cell's highest level, moved by r²SCAN's step from its k-point to the true top, and the gap of 1.7 eV is DD-RSH-CAM's by our DFT code. These values leave out spin–orbit coupling, which narrows the ground state's gap by 0.09 eV. DD-RSH-CAM's share of exact exchange falls from 100% at short range to 10% at long range, which is the inverse of the crystal's electronic permittivity, and is half way between at 0.4 Å. Where a band edge is made of d levels whose shell isn't full, DD-RSH-CAM's gap can be far too wide: by 1 to 3 eV in the monoxides from MnO to NiO (Liu et al., 2020, J. Phys.: Condens. Matter 32, 015502). In our tests it is 0.7 eV too wide in TiO₂, whose shell is empty, and in LiCoO₂, whose cobalt has no moment, it is 6.5 eV where HSE06 gives 4.2.", "A carrier is widely spread in the hybrid. In so small a cell its exchange with itself and the size correction then make its level too deep, so that isn't settled. In our tests such acceptors came out 0.15 to 0.35 eV deeper than measured.", "A charge of +1 isn't counted, since its last carriers are probably the band's own, which only so small a cell holds near the defect.", "As the Fermi level rises through the gap, the defect's charge seems to go from +1 to 0, then −1. (+1/0) isn't settled, and came out 0.10 eV above the valence-band top and 1.56 eV below the conduction-band bottom. (0/−1) isn't settled, and came out 0.35 eV above the valence-band top and 1.31 eV below the conduction-band bottom.", "Counting from the valence-band top, the study from r²SCAN+rVV10's energies, in HSE06's gap of 1.6 eV, has (0/−1) at 0.13 eV. That puts (0/−1) 1.45 eV below HSE06's conduction-band bottom.", "At a charge of −1, it has 3 Au at 2.66 Å and 1 Nb at 2.81 Å, where Te had 3 Au at 2.70 Å and 1 Nb at 2.73 Å. At a charge of 0, with one unpaired electron and 30% of the atoms' spin on one Sb, two Te and one Au, it has 3 Au at 2.64 to 2.69 Å and 1 Nb at 2.81 Å, where Te had 3 Au at 2.70 Å and 1 Nb at 2.73 Å. At a charge of +1, it has 3 Au at 2.64 to 2.71 Å and 1 Nb at 2.81 Å, where Te had 3 Au at 2.70 Å and 1 Nb at 2.73 Å.", "At a charge of −1, DD-RSH-CAM leaves a force of 0.7 eV/Å, net of any in the perfect cell, on an atom, so that state might gain up to some tenths of an eV by relaxing. At a charge of +1 and 0 a carrier has a wide orbital, which in so small a cell gains up to 0.16 eV too much by exchange with itself, so it may be bound that much less."]}, "run_times": {"this_property": ["Our DFT code, r²SCAN DFPT permittivity and Born charges with their ground state (8 atoms, 5×5×5 k-mesh, further k-points of its own for the field's response): 20 s on 16 vCPUs (AMD EPYC).", "Our DFT code, RPA@r²SCAN dielectric matrix at one q-point with its ground state (8 atoms, 4 k-points, 998 empty bands, 150 eV screening cutoff): 18 s on 16 vCPUs (Intel Xeon).", "Our DFT code, DD-RSH-CAM single point (8 atoms, 54 k-points): 55 s on 16 vCPUs (Intel Xeon).", "Our DFT code, DD-RSH-CAM's screened stand-in single point with band energies (8 atoms, 54 k-points, bands at 4 k-points): 2.2 min on 16 vCPUs (Intel Xeon).", "Our DFT code, r²SCAN single point, 2 runs (8 atoms): 8 s (54 k-points) and 11 s (256 k-points) on 4 vCPUs (AMD EPYC).", "Our DFT code, r²SCAN single point with band energies, 2 runs (8 atoms, 54 k-points): 11 s (bands at 14 k-points) and 13 s (bands at 19 k-points) on 4 vCPUs (AMD EPYC).", "Our DFT code, HSE06 single point with band energies (8 atoms, 54 k-points, bands at 4 k-points): 65 s on 16 vCPUs (AMD EPYC).", "Our DFT code, r²SCAN single point with band energies (8 atoms, 5×5×5 k-mesh, bands at 4 k-points): 12 s on 4 vCPUs (AMD EPYC).", "Our DFT code, r²SCAN DFPT Γ-point phonons, permittivity and Born charges with their ground state (8 atoms, 5×5×5 k-mesh, further k-points of its own for the field's response): 48 s on 16 vCPUs (AMD EPYC).", "pydefect, finite-size charge corrections, 11 runs: 2 to 3 s each on 4 vCPUs (AMD EPYC), summing to 27 s.", "Its runs, timed or not, include those on the perfect crystal, and the semilocal search for the defect's structures."]}}